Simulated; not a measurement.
{"formula": "Hg3ZnCl8", "space_group": "R-3m", "property": "effective masses", "method": {"name": "r²SCAN+rVV10 without spin–orbit coupling or phonons, as the bare bands' conductivity masses, averaged over each edge's carriers at 300 K", "program": "The DFT code and BoltzTraP2 26.3.1", "known_error": "In our tests against HSE06 with spin–orbit coupling, r²SCAN's mean masses were 8% off for the electrons of 12 semiconductors and 13% off for the holes of nine, which were mostly too light."}, "notes": ["A carrier's mass is the harmonic mean over directions.", "The distance to the next band is the least at one k-point, among the states within 0.1 eV of the edge.", "Spin–orbit coupling on its heavy atoms can change the masses markedly.", "Spin–orbit coupling splits a degenerate valence top, and can make the holes' density-of-states mass lighter.", "The remaining notes are on the crystal's structure and ground state.", "The gap of a halide in r²SCAN+rVV10 is typically 25 to 35% too narrow, by our tests."], "structure": {"cell": {"a": 7.634, "c": 17.418}, "sites": [["Hg", "9d", 0.5, 0, 0.5], ["Zn", "3b", 0, 0, 0.5], ["Cl", "6c", 0, 0, 0.251], ["Cl", "18h", 0.1546, 0.8454, 0.5814]], "relaxed_in": "r²SCAN+rVV10", "starting_structure": "a calculated one from the Alexandria database"}, "values": {"electron_mass_mₑ": 0.4, "electron_masses_by_direction_mₑ": {"in the ab plane": 0.38, "along c": 0.42}, "electron_density_of_states_mass_mₑ": 0.38, "effective_density_of_conduction_states_at_300_K_per_cm3": 6e+18, "conduction_bottom_at": "Γ", "distance_to_the_next_conduction_band_eV": 0.44, "hole_mass_mₑ": 2.3, "hole_masses_by_direction_mₑ": {"in the ab plane": 2.3, "along c": 2.4}, "hole_density_of_states_mass_mₑ": 6.1, "effective_density_of_valence_states_at_300_K_per_cm3": 3.7e+20, "valence_top_at": "Γ", "distance_to_the_next_valence_band_eV": 0.0}, "ground_state": {"method": "r²SCAN+rVV10", "program": "dft", "energy_above_hull_meV_per_atom": 37, "magnetic_order": "none"}, "notes_on_the_results": {"notes": ["Two bands meet at the valence top, to within 5 meV.", "The remaining notes are on the crystal's structure and ground state.", "The crystal's relaxation began in space group C2/m with 12 atoms in the primitive cell, and ended within 0.03 Å of the higher symmetry of space group R-3m."]}, "run_times": {"this_property": ["r²SCAN+rVV10 single point with band energies, 6 runs (12 atoms, 36 k-points): from 12 s (bands at 57 k-points) to 23 s (bands at 320 k-points) on 16 vCPUs (Intel Xeon), summing to 1.8 min.", "BoltzTraP2, band interpolation and Boltzmann transport (12 atoms, 9 bands, 664 irreducible k-points): 37 s on 4 vCPUs (AMD EPYC).", "Together these used 30 vCPU-minutes."]}}